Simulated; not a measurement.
{"formula": "CuHf4S8", "space_group": "F-43m", "property": "orbital make-up of the electronic states", "method": {"name": "r²SCAN, with Löwdin's projections of the states", "program": "our DFT code", "known_error": "In our tests on 61 crystals, our DFT code and VASP agreed within 0.05 eV on a centre and 1 point on a share nine times in ten, but another choice of orbitals often changes a share by 10 to 60% of itself, and typically moves a centre by 0.1 eV, or by 0.3 for an early metal's d and 0.7 for a metal's p."}, "notes": ["Our DFT code projects the states on free atoms' orbitals, made orthogonal by Löwdin's method, and our own script averages over energy, so counts and shares are approximate.", "A shell's centre is the mean energy of the middle 80% of its filled states, over all its element's atoms, and its marks are the means around their 10% and 90% points. Its count includes its share of the bonds, so a formally empty shell has one too.", "Energies are from the Fermi level, and states are counted down to −12 eV, or −17 for Hf 5d and S 3p. A shell may have gaps between its marks, so its centre is a mean and needn't be a level. Weight in a distant band can pull a mark far out, and the centre too.", "Densities of states are of both spins, and are converged to about 5%, except beside narrow peaks and in dips. Those at the Fermi level are averaged over about 0.1 eV, so beside a steep edge they take in its tail.", "The rest of the states lies in shells that aren't named, such as most elements' outer s, or in no orbital, as between the atoms. Most metals' empty p shells aren't projected on, so their neighbours' counts and shares take in part of that weight.", "These states are calculated without spin–orbit coupling, which would split Hf 5d."], "values": {"filled_shells": {"Cu 3d": {"electrons_per_atom": 9.7, "centre_eV": -2.62, "lower_mark_eV": -4.8, "upper_mark_eV": -1.7}, "Hf 5d": {"electrons_per_atom": 2.7, "centre_eV": null, "lower_mark_eV": null, "upper_mark_eV": -1.8}, "S 3p": {"electrons_per_atom": 4.6, "centre_eV": -4.34, "lower_mark_eV": -6.1, "upper_mark_eV": -2.5}}, "states_at_the_fermi_level_per_eV_per_atom": 0.25, "mean_states_per_eV_per_atom_in_ranges_from_the_fermi_level": {"−1.5 to 0 eV": 0.076, "−0.3 to 0 eV": 0.18, "0 to 0.3 eV": 0.39, "0 to 1.5 eV": 0.46}, "shares_at_the_fermi_level_percent": {"Hf 5d": 75, "S 3p": 15, "Cu 3d": 1, "the rest": 9}, "states_at_the_fermi_level_per_eV_per_atom_of_its_element": {"Cu 3d": 0.04, "Hf 5d": 0.6, "S 3p": 0.061}}, "structure": {"cell": {"a": 10.325}, "sites": [["Cu", "4a", 0, 0, 0], ["Hf", "16e", 0.3775, 0.3775, 0.3775], ["S", "16e", 0.128, 0.128, 0.128], ["S", "16e", 0.6224, 0.6224, 0.6224]], "relaxed_in": "r²SCAN", "starting_structure": "a calculated one, made by putting other elements into a structure from the Materials Project or the Crystallography Open Database and relaxing it with the learned potential PET-OMat"}, "ground_state": {"method": "r²SCAN", "program": "our DFT code", "energy_above_hull_meV_per_atom": 14, "magnetic_order": "none"}, "notes_on_the_results": {"notes": ["Part of Hf 5d lies far down, among the s bands, which pull its lower mark down to −12.8 eV, and can pull its centre too, which comes out at −5.22 eV, so neither is given as a value.", "Within 1.5 eV of the Fermi level the density of states, per eV and atom and averaged over about 0.1 eV, is highest (0.58) at +1.10 eV. Unaveraged, it is under 0.002, as in a gap or a very light band, from about −1.28 to −0.63 eV.", "The remaining notes are on the crystal's structure and ground state.", "The ground state's Fermi level lies about 0.7 eV above a gap of about 0.6 eV, with 1 electron between them for every 13 atoms."]}, "run_times": {"this_property": ["Our DFT code, r²SCAN single point with density of states (13 atoms, 6×6×6 k-mesh, 11×11×11 k-mesh for the density of states): 37 s on 16 vCPUs (AMD EPYC)."]}}